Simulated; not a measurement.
{"formula": "CaGa2O4", "space_group": "P2_1/c", "property": "orbital make-up of the electronic states", "method": {"name": "r²SCAN, with Löwdin's projections of the states", "program": "our DFT code", "known_error": "In our tests on 61 crystals, our DFT code and VASP agreed within 0.05 eV on a centre and 1 point on a share nine times in ten, but another choice of orbitals often changes a share by 10 to 60% of itself, and typically moves a centre by 0.1 eV, or by 0.3 for an early metal's d and 0.7 for a metal's p."}, "notes": ["Our DFT code projects the states on free atoms' orbitals, made orthogonal by Löwdin's method, and our own script averages over energy, so counts and shares are approximate.", "A shell's centre is the mean energy of the middle 80% of its filled states, over all its element's atoms, and its marks are the means around their 10% and 90% points. Its count includes its share of the bonds, so a formally empty shell has one too.", "What a shell has below the lowest energy that is counted, as in the 2s bands of N, O and F, is left out, so its count can be short.", "Energies are from the valence-band top, and states are counted down to −12 eV, or −17 for Ga 4s. A shell may have gaps between its marks, so its centre is a mean and needn't be a level. Weight in a distant band can pull a mark far out, and the centre too.", "The shares of the highest filled and the lowest empty state are means over any states that are degenerate with them. Those within 0.3 eV can differ, since a flatter band nearby can outweigh that state.", "The empty d shell of Ca is projected on for the shares, and not for the counts.", "The d shell of Ca is wide enough to take in part of the neighbours' states, so its weight in the filled states can be too high.", "The remaining notes are on the crystal's structure and ground state.", "The gap in r²SCAN is typically 20 to 30% too narrow, by our tests."], "caution": "Some of these results are doubtful; see the notes after them.", "structure": {"cell": {"a": 7.967, "b": 8.807, "c": 10.588, "beta": 94.86}, "sites": [["Ca", "4e", -0.0009, 0.2127, 0.1297], ["Ca", "4e", 0.4615, 0.236, 0.1468], ["Ga", "4e", 0.1749, 0.554, 0.1392], ["Ga", "4e", 0.2356, 0.059, 0.3698], ["Ga", "4e", 0.2898, 0.6096, 0.6177], ["Ga", "4e", 0.3011, 0.0951, 0.8907], ["O", "4e", 0.029, 0.5285, 0.825], ["O", "4e", 0.1362, 0.7426, 0.0702], ["O", "4e", 0.2085, 0.0703, 0.044], ["O", "4e", 0.2317, 0.2454, 0.2856], ["O", "4e", 0.2753, 0.0848, 0.5411], ["O", "4e", 0.2752, 0.587, 0.303], ["O", "4e", 0.3723, 0.5633, 0.7819], ["O", "4e", 0.4871, 0.6639, 0.5525]], "relaxed_in": "r²SCAN", "starting_structure": "a measured one from the Crystallography Open Database"}, "values": {"filled_shells": {"Ga 4s": {"electrons_per_atom": 0.5, "centre_eV": -4.95, "lower_mark_eV": -6.2, "upper_mark_eV": -3.3}, "Ga 4p": {"electrons_per_atom": 0.8, "centre_eV": -2.88, "lower_mark_eV": -6.4, "upper_mark_eV": -1.4}, "O 2p": {"electrons_per_atom": 5.1, "centre_eV": -1.67, "lower_mark_eV": -4.3, "upper_mark_eV": -0.3}}, "shares_within_0.3_eV_of_the_valence_band_top_percent": {"O 2p": 95, "Ca 3d": 1, "Ga 4p": 1, "the rest": 3}, "shares_within_0.3_eV_of_the_conduction_band_bottom_percent": {"Ga 4s": 26, "O 2p": 11, "Ga 4p": 3, "the rest": 61}, "shares_of_the_highest_filled_state_percent": {"O 2p": 96, "Ca 3d": 1, "the rest": 3}, "shares_of_the_lowest_empty_state_percent": {"Ga 4s": 26, "O 2p": 8, "Ga 4p": 1, "the rest": 65}}, "ground_state": {"method": "r²SCAN", "program": "our DFT code", "energy_above_hull_meV_per_atom": 1, "magnetic_order": "none"}, "notes_on_the_results": {"notes": ["The rest of the states lies in shells that aren't named, such as most elements' outer s, or in no orbital, as between the atoms. At the conduction-band bottom it is so large that the named shells are a poor description. Most metals' empty p shells aren't projected on, so their neighbours' counts and shares take in part of that weight."]}, "run_times": {"this_property": ["Our DFT code, r²SCAN single point with density of states, 2 runs (56 atoms, 36 k-points, 294-point k-mesh for the density of states): 3.2 to 6.6 min each on 16 vCPUs (AMD EPYC).", "Of these, the runs added for the analysis of the shells (methods run: r²SCAN) used 51 vCPU-minutes.", "Of these, the runs added for the analysis of the band edges (methods run: r²SCAN) used 1.8 vCPU-hours.", "A calculation may also rest on runs that weren't added for it."]}}